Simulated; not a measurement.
{"formula": "Pt3Ge4", "space_group": "R-3m", "property": "relaxed structure and formation energy", "method": {"name": "r²SCAN", "program": "our DFT code", "known_error": "On alloys and other crystals with few anions or none in our tests, it missed measured formation enthalpies by 0.05 eV per atom and volumes by 1.5% on average. Its competing phases and elements may have used one too. Put on one zero, their energies agreed within 0.13 meV per atom in nine of ten, but about one magnetic run in fifty ended in another state."}, "notes": ["A learned potential took the relaxation's first steps, and DFT finished it. No distortion of lower symmetry was looked for, except any that an order of spins or orbitals brings, so the crystal may be unstable against one.", "The values with spin–orbit coupling rest on a further run, with no atom moved. All the others leave it out. In our tests on six compounds, our DFT code and VASP differed by 0.01 eV per atom on average in the coupling's effect on the formation energy.", "The hull is built from a list of measured and predicted phases of these elements, in the same method. Most of those were relaxed by a learned potential and then loosely by DFT, which in a few left the potential's cell as it was.", "In our tests the cohesive energies of 22 transition metals missed by 0.4 eV per atom on average, and a compound carries its elements' errors in proportion.", "The states at the Fermi level are averaged over about 0.1 eV.", "A label such as Pt1 counts that element's sites, in the structure's order.", "The formation energy is relative to fcc Pt and diamond Ge.", "Our list of phases has no other structure of this formula, so none was compared."], "values": {"formation_energy_eV_per_atom": -0.372, "energy_above_hull_meV_per_atom": 54, "cohesive_energy_eV_per_atom": 5.02, "band_gap_eV": 0.0, "states_at_fermi_level_per_eV_per_atom": 0.29, "unenhanced_sommerfeld_coefficient_mJ_per_K2_per_mol_of_atoms": 0.68, "density_g_per_cm3": 11.77, "volume_Å3_per_atom": 17.65, "magnetic_order": "none", "formation_energy_with_spin_orbit_eV_per_atom": -0.352, "band_gap_with_spin_orbit_eV": 0.0, "states_at_fermi_level_with_spin_orbit_per_eV_per_atom": 0.3, "dimensions_of_bonding": 3, "is_polar": false, "nearest_neighbours_Å": {"Pt–Ge": 2.49}, "neighbours": {"Pt1": "6 Ge at 2.63 Å and 2 Pt at 2.71 Å", "Pt2": "7 Ge (3 at 2.49, 1 at 2.59 and 3 at 2.72 Å) and 1 Pt at 2.71 Å", "Ge1": "4 Pt (3 at 2.49 and 1 at 2.59 Å) and 3 Ge at 2.84 Å", "Ge2": "6 Pt (3 at 2.63 and 3 at 2.72 Å)"}, "lowest_mixture_of_other_formulas": [{"formula": "Pt2Ge3", "space_group": "Pnma", "share_of_atoms": 0.714, "formation_energy_eV_per_atom": -0.408, "structure_is_from": "the Materials Project"}, {"formula": "PtGe", "space_group": "Pnma", "share_of_atoms": 0.286, "formation_energy_eV_per_atom": -0.471, "structure_is_from": "the Materials Project"}], "energy_above_that_mixture_meV_per_atom": 54}, "structure": {"cell": {"a": 3.992, "c": 26.858}, "sites": [["Pt", "3a", 0, 0, 0], ["Pt", "6c", 0, 0, 0.101], ["Ge", "6c", 0, 0, 0.1976], ["Ge", "6c", 0, 0, 0.3805]], "relaxed_in": "r²SCAN", "before_relaxation": {"source": "a calculated one from the Alexandria database", "space_group": "R-3m", "cell": {"a": 4.037, "c": 27.079}, "sites": [["Pt", "3a", 0, 0, 0], ["Pt", "6c", 0, 0, 0.101], ["Ge", "6c", 0, 0, 0.198], ["Ge", "6c", 0, 0, 0.3804]]}}, "notes_on_the_results": {"notes": ["The relaxed crystal is itself among the listed phases, one from Alexandria.", "No lower state came from starting with parallel spins."]}, "run_times": {"relaxation_and_ground_state": ["The learned potential PET-MAD, first guess at the structure, which DFT may not use (7 atoms): 11 s on 4 vCPUs (AMD EPYC).", "Our DFT code, r²SCAN single point, 5 runs (7 atoms): from 7 s (338 k-points, light settings) to 12 s (784 k-points) on 4 vCPUs (AMD EPYC), summing to 46 s.", "Our DFT code, r²SCAN relaxation (7 atoms, 392 k-points, 5 steps): 18 s on 4 vCPUs (AMD EPYC).", "Our DFT code, r²SCAN single point with band energies (7 atoms, 432 k-points, bands at 208 k-points): 18 s on 4 vCPUs (AMD EPYC).", "Our DFT code, r²SCAN single point with density of states (7 atoms, 200 k-points, 1,600-point k-mesh for the density of states): 14 s on 4 vCPUs (AMD EPYC).", "Our DFT code, r²SCAN+SOC single point with density of states (7 atoms, 200 k-points, 1,600-point k-mesh for the density of states): 16 s on 16 vCPUs (AMD EPYC).", "Together these used 11 vCPU-minutes."]}}